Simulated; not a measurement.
{"formula": "LaYBr6", "space_group": "C2/m", "property": "band gap", "method": {"name": "HSE06, without phonons or spin–orbit coupling, but for the values that name the coupling", "program": "dft"}, "notes": ["Coordinates of k are in the reciprocal axes of the conventional cell."], "structure": {"cell": {"a": 7.118, "b": 11.678, "c": 7.094, "beta": 106.62}, "sites": [["La", "2a", 0, 0, 0], ["Y", "2d", 0, 0.5, 0.5], ["Br", "4i", 0.2484, 0, 0.7364], ["Br", "8j", 0.2327, 0.3343, 0.7423]], "relaxed_in": "r²SCAN+rVV10", "starting_structure": "a calculated one from the Alexandria database"}, "values": {"band_gap_eV": 4.5, "gap_type": "indirect", "valence_top_at": "Γ", "conduction_bottom_at": "zone-boundary point k = (0, 1, 0)", "least_direct_gap_eV": 4.63, "least_direct_gap_at": "zone-boundary point k = (0, 1, 0)", "band_gap_with_spin_orbit_eV": 4.41}, "ground_state": {"method": "r²SCAN+rVV10", "program": "dft", "energy_above_hull_meV_per_atom": 81, "band_gap_eV": 3.82, "magnetic_order": "none"}, "notes_on_the_results": {"notes": ["The gap with spin–orbit coupling is HSE06's, less the 0.09 eV that the coupling takes from the gap in r²SCAN on this structure."], "on_the_method": {"known_error": "In our tests on ten ionic halides to which it gave 4 to 6 eV, HSE06 was 1.1 to 2.6 eV narrower than the measured band gap."}}, "run_times": {"this_property": ["HSE06 single point with band energies (8 atoms, 3×3×3 k-mesh, bands at 9 k-points): 23 s on 16 vCPUs (Intel Xeon).", "r²SCAN single point, 2 runs (8 atoms): 9 s (32 k-points) and 11 s (160 k-points) on 4 vCPUs (Intel Xeon).", "r²SCAN single point with band energies, 3 runs (8 atoms, 32 k-points): from 12 s (bands at 37 k-points) to 24 s (bands at 79 k-points) on 4 vCPUs (Intel Xeon), summing to 49 s.", "r²SCAN+SOC single point with band energies (8 atoms, 32 k-points, with a search for the band edges over many further k-points): 18 s on 16 vCPUs (Intel Xeon).", "Together these used 16 vCPU-minutes.", "Of these, the runs added for a study of the band edges with spin–orbit coupling (methods run: r²SCAN, r²SCAN+SOC) used 9.4 vCPU-minutes.", "A calculation may also rest on runs that weren't added for it."]}}